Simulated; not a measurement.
{"formula": "BaAg4In4", "space_group": "P4_2/nmc", "property": "orbital make-up of the electronic states", "method": {"name": "r²SCAN, with Löwdin's projections of the states", "program": "our DFT code", "known_error": "In our tests on 61 crystals, our DFT code and VASP agreed within 0.05 eV on a centre and 1 point on a share nine times in ten, but another choice of orbitals often changes a share by 10 to 60% of itself, and typically moves a centre by 0.1 eV, or by 0.3 for an early metal's d and 0.7 for a metal's p."}, "notes": ["Our DFT code projects the states on free atoms' orbitals, made orthogonal by Löwdin's method, and our own script averages over energy, so counts and shares are approximate.", "A shell's centre is the mean energy of the middle 80% of its filled states, over all its element's atoms, and its marks are the means around their 10% and 90% points. Its count includes its share of the bonds, so a formally empty shell has one too.", "Energies are from the Fermi level, and states are counted down to −12 eV, or −17 for Ba 5p, In 5s and In 5p. A shell may have gaps between its marks, so its centre is a mean and needn't be a level. Weight in a distant band can pull a mark far out, and the centre too.", "Densities of states are of both spins, and are converged to about 5%, except beside narrow peaks and in dips. Those at the Fermi level are averaged over about 0.1 eV, so beside a steep edge they take in its tail.", "The rest of the states lies in shells that aren't named, such as most elements' outer s, or in no orbital, as between the atoms. Most metals' empty p shells aren't projected on, so their neighbours' counts and shares take in part of that weight.", "The empty d shell of Ba is projected on for the shares, and not for the counts.", "The d shell of Ba is wide enough to take in part of the neighbours' states, so its weight at the Fermi level can be too high.", "These states are calculated without spin–orbit coupling, which would split Ba 5p and In 5p."], "values": {"filled_shells": {"Ba 5p": {"electrons_per_atom": 6.0, "centre_eV": -14.14, "lower_mark_eV": -14.2, "upper_mark_eV": -14.1}, "Ag 4d": {"electrons_per_atom": 9.8, "centre_eV": -5.16, "lower_mark_eV": -6.0, "upper_mark_eV": -4.4}, "In 5s": {"electrons_per_atom": 1.3, "centre_eV": -5.57, "lower_mark_eV": -8.1, "upper_mark_eV": -1.4}, "In 5p": {"electrons_per_atom": 2.4, "centre_eV": -2.72, "lower_mark_eV": -6.6, "upper_mark_eV": -0.4}}, "states_at_the_fermi_level_per_eV_per_atom": 0.41, "mean_states_per_eV_per_atom_in_ranges_from_the_fermi_level": {"−1.5 to 0 eV": 0.4, "−0.3 to 0 eV": 0.47, "0 to 0.3 eV": 0.42, "0 to 1.5 eV": 0.31}, "shares_at_the_fermi_level_percent": {"In 5p": 55, "Ba 5d": 18, "In 5s": 10, "Ag 4d": 6, "the rest": 11}, "states_at_the_fermi_level_per_eV_per_atom_of_its_element": {"Ba 5d": 0.66, "Ag 4d": 0.053, "In 5s": 0.09, "In 5p": 0.5}}, "structure": {"origin_choice": 2, "cell": {"a": 6.796, "c": 9.572}, "sites": [["Ba", "2a", 0.75, 0.25, 0.75], ["Ag", "8g", 0.25, 0.0458, 0.5667], ["In", "8g", 0.25, 0.0177, 0.8605]], "relaxed_in": "r²SCAN", "starting_structure": "a calculated one from the Alexandria database"}, "ground_state": {"method": "r²SCAN", "program": "our DFT code", "energy_above_hull_meV_per_atom": 60, "magnetic_order": "none"}, "notes_on_the_results": {"notes": ["Within 1.5 eV of the Fermi level the density of states, per eV and atom and averaged over about 0.1 eV, is highest (0.47) at −0.20 eV. It stays above half of that from −2.33 to +0.68 eV, which reaches beyond those 1.5 eV. Within 1.5 eV of the Fermi level it is lowest (0.18) at +1.00 eV."]}, "run_times": {"this_property": ["Our DFT code, r²SCAN single point with density of states, 2 runs (18 atoms, 144 k-points, 700-point k-mesh for the density of states): 73 to 84 s each on 16 vCPUs (Intel Xeon).", "Of these, the runs added for the analysis of the shells (methods run: r²SCAN) used 22 vCPU-minutes.", "Of these, the runs added for the analysis of the Fermi level (methods run: r²SCAN) used 19 vCPU-minutes.", "A calculation may also rest on runs that weren't added for it."]}}